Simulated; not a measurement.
{"formula": "Pd12Cu3Sn", "space_group": "P4/mmm", "property": "plasma frequency and Fermi velocity", "method": {"name": "r²SCAN", "program": "The DFT code and BoltzTraP2 26.3.1", "known_error": "In our tests on 28 metals, its plasma frequencies missed the measured ones by 13% in the median and were mostly too high, most of all in the magnets Fe and FeSn, at 1.7 and 2.6 times the measured."}, "notes": ["BoltzTraP2 interpolated the bands from 10404 irreducible k-points. The sums over the Fermi surface are at 300 K, without spin–orbit coupling. The plasma frequency is Drude's, unscreened. All electrons are taken to have one mean free path λ, which isn't calculated. Correlations that make electrons heavier are left out."], "structure": {"cell": {"a": 3.902, "c": 15.35}, "sites": [["Pd", "1a", 0, 0, 0], ["Pd", "1b", 0, 0, 0.5], ["Pd", "2g", 0, 0, 0.2437], ["Pd", "4i", 0, 0.5, 0.1217], ["Pd", "4i", 0, 0.5, 0.3674], ["Cu", "1c", 0.5, 0.5, 0], ["Cu", "2h", 0.5, 0.5, 0.2443], ["Sn", "1d", 0.5, 0.5, 0.5]], "relaxed_in": "r²SCAN", "starting_structure": "a calculated one from the Alexandria database"}, "values": {"plasma_frequency_eV": 4.61, "rms_fermi_velocity_1e5_m_per_s": 3.4, "resistivity_times_mean_free_path_1e-16_ohm_m2": 9.7, "lowest_plasma_frequency_eV": 4.24, "highest_plasma_frequency_eV": 4.78, "resistivity_times_mean_free_path_along_best_axis_1e-16_ohm_m2": 8.95, "resistivity_times_mean_free_path_along_worst_axis_1e-16_ohm_m2": 11.6}, "ground_state": {"method": "r²SCAN", "program": "dft", "energy_above_hull_meV_per_atom": 27, "magnetic_order": "none"}, "notes_on_the_results": {"notes": ["The plasma frequency is 4.78 eV in the ab plane and 4.24 along c, with a root mean square of 4.61. On their own k-mesh, these sums have 1.02 states per eV and atom at the Fermi level.", "The resistivity times λ is 8.95 × 10⁻¹⁶ Ω m² in the ab plane and 11.6 along c, with a harmonic mean of 9.70."]}, "run_times": {"this_property": ["r²SCAN single point with band energies, 41 runs (16 atoms, 196 k-points): from 14 s (bands at 44 k-points) to 91 s (bands at 485 k-points) on 16 vCPUs, summing to 33 min.", "BoltzTraP2, band interpolation and Boltzmann transport, 5 runs (16 atoms): from 4 s (12 bands, 44 irreducible k-points) to 30 s (12 bands, 1,467 irreducible k-points) on 4 vCPUs (AMD EPYC), summing to 55 s.", "BoltzTraP2, band interpolation and Boltzmann transport, 2 runs (16 atoms, 12 bands): 73 s (3,876 irreducible k-points) and 8.8 min (10,404 irreducible k-points) on 32 vCPUs (AMD EPYC).", "Together these used 14 vCPU-hours."]}}